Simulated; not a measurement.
{"formula": "SrPd", "space_group": "P6_3/mmc", "property": "Bader charges", "method": {"name": "r²SCAN, with Bader's analysis of the density", "program": "our DFT code", "known_error": "In our tests on over 100 crystals, our DFT code's and VASP's mean charges of an element differed by 0.01 e in the median, and by about 0.3 e at most, in perchlorates, where our DFT code's match a calculation with all the electrons."}, "notes": ["A Bader charge is not an oxidation state: in a salt it's usually smaller, and in an alloy it also counts how the atoms share the space.", "Our own script averages the atoms' charges, and gives any maximum of the density on a bond between two like atoms of a non-metal or metalloid to those atoms.", "Electrons between the atoms, as in an electride, count as an atom's unless the density has a maximum there."], "values": {"mean_charges_e": {"Sr": 1.29, "Pd": -1.29}, "mean_basin_volumes_Å3": {"Sr": 21.5, "Pd": 34.6}}, "structure": {"cell": {"a": 4.855, "c": 5.499}, "sites": [["Sr", "2c", "1/3", "2/3", 0.25], ["Pd", "2a", 0, 0, 0]], "relaxed_in": "r²SCAN", "starting_structure": "a calculated one from the Alexandria database"}, "ground_state": {"method": "r²SCAN", "program": "our DFT code", "energy_above_hull_meV_per_atom": 16, "magnetic_order": "none"}, "notes_on_the_results": {"notes": ["The remaining notes are on the crystal's structure and ground state.", "The crystal lies 16 meV per atom above another structure of this formula, one from the Materials Project in space group Cmcm."]}, "run_times": {"this_property": ["Our DFT code, r²SCAN single point with Bader charges (4 atoms, 2,352 k-points): 20 s on 4 vCPUs (Intel Xeon)."]}}